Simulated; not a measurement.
{"formula": "LaCu2Sn2", "space_group": "P2_1/m", "property": "orbital make-up of the electronic states", "method": {"name": "r²SCAN, with Löwdin's projections of the states", "program": "our DFT code", "known_error": "In our tests on 61 crystals, our DFT code and VASP agreed within 0.05 eV on a centre and 1 point on a share nine times in ten, but another choice of orbitals often changes a share by 10 to 60% of itself, and typically moves a centre by 0.1 eV, or by 0.3 for an early metal's d and 0.7 for a metal's p."}, "notes": ["Our DFT code projects the states on free atoms' orbitals, made orthogonal by Löwdin's method, and our own script averages over energy, so counts and shares are approximate.", "A shell's centre is the mean energy of the middle 80% of its filled states, over all its element's atoms, and its marks are the means around their 10% and 90% points. Its count includes its share of the bonds, so a formally empty shell has one too.", "Energies are from the Fermi level, and states are counted down to −12 eV, or −17 for La 5d, Sn 5s and Sn 5p. A shell may have gaps between its marks, so its centre is a mean and needn't be a level. Weight in a distant band can pull a mark far out, and the centre too.", "Densities of states are of both spins, and are converged to about 5%, except beside narrow peaks and in dips. Those at the Fermi level are averaged over about 0.1 eV, so beside a steep edge they take in its tail.", "The rest of the states lies in shells that aren't named, such as most elements' outer s, or in no orbital, as between the atoms. Most metals' empty p shells aren't projected on, so their neighbours' counts and shares take in part of that weight.", "The d shell of La is wide enough to take in part of the neighbours' states, so its weight in the filled states and at the Fermi level can be too high.", "The f shell of La is empty in the free atom, so its count is mixed in from other states, and its weight in the filled states and at the Fermi level depends much on the projection.", "These states are calculated without spin–orbit coupling, which would split Sn 5p."], "values": {"filled_shells": {"La 5d": {"electrons_per_atom": 2.3, "centre_eV": -2.28, "lower_mark_eV": -6.9, "upper_mark_eV": -0.4}, "La 4f": {"electrons_per_atom": 0.2, "centre_eV": -1.59, "lower_mark_eV": -4.6, "upper_mark_eV": -0.2}, "Cu 3d": {"electrons_per_atom": 9.7, "centre_eV": -3.29, "lower_mark_eV": -4.0, "upper_mark_eV": -2.4}, "Sn 5s": {"electrons_per_atom": 1.4, "centre_eV": -7.58, "lower_mark_eV": -9.7, "upper_mark_eV": -2.6}, "Sn 5p": {"electrons_per_atom": 3.0, "centre_eV": -2.84, "lower_mark_eV": -5.9, "upper_mark_eV": -0.7}}, "states_at_the_fermi_level_per_eV_per_atom": 0.36, "mean_states_per_eV_per_atom_in_ranges_from_the_fermi_level": {"−1.5 to 0 eV": 0.52, "−0.3 to 0 eV": 0.41, "0 to 0.3 eV": 0.34, "0 to 1.5 eV": 0.3}, "shares_at_the_fermi_level_percent": {"Sn 5p": 39, "La 5d": 30, "Cu 3d": 12, "La 4f": 6, "Sn 5s": 5, "the rest": 8}, "states_at_the_fermi_level_per_eV_per_atom_of_its_element": {"La 5d": 0.54, "La 4f": 0.1, "Cu 3d": 0.11, "Sn 5s": 0.046, "Sn 5p": 0.36}}, "structure": {"cell": {"a": 4.518, "b": 4.496, "c": 10.569, "beta": 90.77}, "sites": [["La", "2e", 0.2423, 0.25, 0.2395], ["Cu", "2e", 0.2519, 0.25, 0.634], ["Cu", "2e", 0.7856, 0.25, 0.9998], ["Sn", "2e", 0.2761, 0.25, 0.8758], ["Sn", "2e", 0.7487, 0.25, 0.5002]], "relaxed_in": "r²SCAN", "starting_structure": "a calculated one from the Alexandria database"}, "ground_state": {"method": "r²SCAN", "program": "our DFT code", "energy_above_hull_meV_per_atom": 0, "magnetic_order": "none"}, "notes_on_the_results": {"notes": ["Within 1.5 eV of the Fermi level the density of states, per eV and atom and averaged over about 0.1 eV, is highest (0.73) at −1.30 eV. Within 1.5 eV of the Fermi level it is lowest (0.19) at +0.55 eV."]}, "run_times": {"this_property": ["Our DFT code, r²SCAN single point with density of states (10 atoms, 256 k-points, 1,575-point k-mesh for the density of states): 61 s on 16 vCPUs (Intel Xeon)."]}}